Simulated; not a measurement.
{"property": "capture of carriers at a defect's level", "host": "SiGe, ordered as zinc blende (the real alloy is random)", "formula": "SiGe", "space_group": "F-43m", "defect": "an interstitial Zn", "symbol": "Zn_i", "level": "(+1/0)", "series": ["Capture at the levels of Zn_i in SiGe, ordered as zinc blende (the real alloy is random)", "Capture at the (+1/0) level of Zn_i in SiGe, ordered as zinc blende (the real alloy is random), alone and with a neighbouring defect", "Capture at the (+1/0) level of interstitials in SiGe, ordered as zinc blende (the real alloy is random)", "Capture at the (+1/0) level of interstitial Zn, in several hosts"], "method": "Every value is calculated by DFT, and not measured, in our plane-wave PAW DFT code. Each is under its method's name: the screened hybrid HSE06; DD-r²SCAN, which is r²SCAN with a share of 1/ε∞ = 0.081 of unscreened exact exchange; the middle-range hybrid HISS; or plain r²SCAN, whose gap is too narrow. The cell has 216 sites, on r²SCAN's lattice, with a shifted 2×2×2 k-mesh and smooth cutoffs centred on 360 eV (HSE06 and HISS) and 390 eV (DD-r²SCAN and r²SCAN). The defect's runs and the band edges take large frozen cores for Ge. Each charge's start came from a search of many sites, shapes and spins in r²SCAN and HSE06. HSE06 relaxed those starts. To find two states that a downhill path joins, one charge's structure is then given the other charge and relaxed. Each method relaxed both states at those spins, and followed each along the line through the minima, with closed shells kept unpolarised. Lower electronic states were searched for at both minima's structures, and not at the other points. The points take a looser SCF tolerance than the default, which moved a test's energy by under 0.2 meV. Where the carrier leaves its orbital on the defect, the difference of the two curves is extended as a straight line. Levels have Kumagai and Oba's correction (Phys. Rev. B 89, 195205), and count from that method's own band edges. Cross-sections follow Alkauskas, Yan and Van de Walle (Phys. Rev. B 90, 075202), on each method's anharmonic curves. All take HSE06's electron–phonon coupling with the bands within 26 meV of the edge, uncorrected for the cell's charge, and a point charge's Sommerfeld factor at HSE06's harmonic mean mass. That analysis is by our own code. There is no spin–orbit coupling, dispersion term, vibrational entropy or narrowing of the gap by vibrations.", "lab_check": {"result": "This kind missed most of the marks that were set before it was compared with measurements. Only its levels passed. The figures are HSE06's, mostly for Si, Ge and GaN, and no gate oxide or silicon nitride was checked.", "levels": "Passed in HSE06 and DD-r²SCAN, and missed in the other two. 55 of 57 were found, and missed by 0.13 eV on average (10% of the gap), and by up to 0.67. DD-r²SCAN's missed by 0.13, HISS's by 0.18 and r²SCAN's by 0.28. Differences within a host missed by 0.14 eV, which is 90% of their mean size, though those over 0.2 eV had the right sign in 93% of pairs. The only three in oxides (Ga₂O₃ and ZnO) were all about 0.4 eV too shallow (34 to 71% of their depth). HSE06's gaps of GaN and AlN are 8% too narrow, and the other hybrids' 5 to 16% too wide. Oxides' gaps may be further off.", "relaxation_energies": "Missed. 20 were too large by 0.17 eV on average (53% of the measured mean), as an offset and not a factor, and the other hybrids' were larger still. In GaN about 0.07 eV of that comes from how the measured ones are defined. Changes within a host were good to 28%, and those over 0.1 eV had the right sign in 96% of pairs. Ten phonon energies were 37% too low, largely as they leave out the ions beyond the cell.", "light": "Missed. All 16 energies were too low, by 0.45 eV on average (17%; DD-r²SCAN's missed by 12% and HISS's by 11%) and by up to 1.3 in ZnO, though changes over 0.2 eV within a host all had the right sign. Ten widths in GaN were within 11% on average, but their order was unreliable.", "cross_sections": "Missed badly. 30 of 44 got a value. The 16 that release under three times their relaxation energy were off by a median factor of 10, and by up to 10⁵. The other 14 were off by a median factor of about 6,000, and by up to 10¹⁰ or more, nearly all too low, as were all 7 at attractive centres.", "barriers": "Missed. The cross-sections' own had a value for only 11, which missed by 0.02 eV on average, or as much as their size. Of the 16 classical barriers on the curves, 8 were under 0.1 eV, and the rest were 0.12 to 2.3 eV. So a high barrier or a small cross-section here doesn't show that the real capture is slow."}, "known_error": "A random sample, of 69 levels of 25 defects, was repeated in HSE06 in a cell about twice as large, at one k-point. In gaps over 2 eV the levels moved by 0.3% of the gap on average, the relaxation energies by 1.5% of their mean and the barriers by 5% of theirs. In narrower gaps those were 1.3%, 7% and 27%, the last mostly in a few cases. Cross-sections typically moved under twofold, but at worst by over 10⁵ (in Ge). By the later, fuller set of those repeats, about one in nine distances between the minima, and one in seven Huang–Rhys factors, moved by 10% or more. Searching 26 crossings in all coordinates changed their barriers by about 20% of their mean, and lowered 5 by over 0.1 eV. In a small cell, VASP's HSE06 repeated 172 sums of the two relaxation energies to 0.3% of their mean in the wider gaps, and to 0.5% in the narrower. In one more it ended in another electronic state, and was 55% higher. A barrier that rests on an extended curve is rough. Searching 47 defects again, with three times the random moves, found a state that was over 0.1 eV lower at 5 of their 154 stable charges (3%), all in oxides.", "definitions": "Q is the mass-weighted distance along the straight line from the higher charge's minimum (x = 0) to the lower's (x = 1). A charge's relaxation energy is its energy at the other's structure above its own minimum. Its phonon energy is from the cell's curvature along Q about that minimum, and its Huang–Rhys factor counts the phonons in its relaxation. A barrier on the curves is the least classical energy at which the two states meet, with the carrier at its band's edge. Tunnelling or a crossing off the line can make a real activation energy far lower, and a repulsive centre's field adds to it. Marcus's is (released − λ)²/4λ, for the mean relaxation energy λ, where the two are within twofold. A capture is inverted if it releases more than the final charge's relaxation energy. Light's energies are vertical ones, between the level and that band's edge. They're given where they lie in the gap and both charges keep the carrier on the defect, and don't show that it glows. A width is at half height, for a Gaussian. It takes one vibration along the line for all those in the cell, and so is narrower than they would give wherever soft and stiff ones both take part. A cross-section is for direct capture by many phonons alone, into one final structure, and is the coefficient over √(3kT/m), with the density-of-states mass. It leaves out capture through excited or hydrogen-like states, other vibrations, Auger capture and light, so a real one can be far larger. The carrier is taken to be in its band, though many oxides trap holes by themselves. A host's atom between the sites, with an empty site beside it, has sometimes just swung aside by about 1 Å, with its bonds whole. A small v is a vacancy.", "band_gap_eV": {"HSE06": 1.09, "DD-r²SCAN": 1.1, "HISS": 1.35, "r²SCAN": 0.77}, "level_above_valence_band_eV": {"HSE06": 0.55, "DD-r²SCAN": 0.48, "HISS": 0.77, "r²SCAN": 0.25}, "distance_between_the_minima_u½Å": {"HSE06": 0.44, "DD-r²SCAN": 0.48, "HISS": 0.42, "r²SCAN": 0.48}, "longest_move_of_an_atom_Å": {"HSE06": 0.02, "DD-r²SCAN": 0.02, "HISS": 0.02, "r²SCAN": 0.02}, "states": [{"charge": 1, "net_spin_μB": 1, "structure_in_HSE06": "One Zn lies between the sites, with 4 Si at 2.50 Å and 6 Ge at 2.83 Å.", "relaxation_energy_eV": {"HSE06": 0.02, "DD-r²SCAN": 0.02, "HISS": 0.02, "r²SCAN": 0.02}, "phonon_energy_meV": {"HSE06": 26, "DD-r²SCAN": 26, "HISS": 28, "r²SCAN": 26}, "Huang_Rhys_factor": {"HSE06": 0.61, "DD-r²SCAN": 0.72, "HISS": 0.6, "r²SCAN": 0.7}}, {"charge": 0, "net_spin_μB": 0, "structure_in_HSE06": "One Zn lies between the sites, with 4 Si at 2.48 Å and 6 Ge at 2.83 Å.", "relaxation_energy_eV": {"HSE06": 0.02, "DD-r²SCAN": 0.02, "HISS": 0.02, "r²SCAN": 0.02}, "phonon_energy_meV": {"HSE06": 25, "DD-r²SCAN": 25, "HISS": 27, "r²SCAN": 25}, "Huang_Rhys_factor": {"HSE06": 0.59, "DD-r²SCAN": 0.69, "HISS": 0.58, "r²SCAN": 0.68}}], "electron_capture": {"reaction": "Zn_i(+1) + e⁻ → Zn_i(0)", "centre": "attractive", "energy_released_eV": {"HSE06": 0.55, "DD-r²SCAN": 0.62, "HISS": 0.58, "r²SCAN": 0.52}, "barrier_on_the_curves_eV": {"HSE06": "over 2.5", "DD-r²SCAN": "over 2.5", "HISS": "over 2.5", "r²SCAN": "over 2.5"}, "Marcus's_barrier_eV": {"HSE06": "over 2.5", "DD-r²SCAN": "over 2.5", "HISS": "over 2.5", "r²SCAN": "over 2.5"}, "emitted_light_eV": {"HSE06": 0.53, "DD-r²SCAN": 0.6, "HISS": 0.57, "r²SCAN": 0.5}, "its_width_at_0_K_eV": {"HSE06": 0.05, "DD-r²SCAN": 0.05, "HISS": 0.05, "r²SCAN": 0.05}, "absorbed_light_that_frees_the_carrier_eV": {"HSE06": 0.56, "DD-r²SCAN": 0.64, "HISS": 0.6, "r²SCAN": 0.54}, "doubts_on_the_cross_section": "In HSE06 the capture releases over three times its relaxation energy, where one vibration gives far too little, and other routes usually take over. An attractive centre often captures much faster through its hydrogen-like states.", "direct_multiphonon_cross_section_at_300_K_cm²": {"HSE06": "under 1e-24", "DD-r²SCAN": "under 1e-24", "HISS": "under 1e-24", "r²SCAN": "under 1e-24"}, "in_HSE06": {"coupling_eV_per_u½Å": 0.017, "coupling_taken_at": "Zn_i(0)", "Sommerfeld_factor_at_300_K": 6.7}}, "hole_capture": {"reaction": "Zn_i(0) + h⁺ → Zn_i(+1)", "centre": "neutral", "energy_released_eV": {"HSE06": 0.55, "DD-r²SCAN": 0.48, "HISS": 0.77, "r²SCAN": 0.25}, "barrier_on_the_curves_eV": {"HSE06": "over 2.5", "DD-r²SCAN": 1.78, "HISS": "over 2.5", "r²SCAN": 0.56}, "Marcus's_barrier_eV": {"HSE06": "over 2.5", "DD-r²SCAN": "over 2.5", "HISS": "over 2.5", "r²SCAN": 0.8}, "emitted_light_eV": {"HSE06": 0.53, "DD-r²SCAN": 0.46, "HISS": 0.75, "r²SCAN": 0.23}, "its_width_at_0_K_eV": {"HSE06": 0.05, "DD-r²SCAN": 0.05, "HISS": 0.05, "r²SCAN": 0.05}, "absorbed_light_that_frees_the_carrier_eV": {"HSE06": 0.56, "DD-r²SCAN": 0.5, "HISS": 0.78, "r²SCAN": 0.27}, "doubts_on_the_cross_section": "In HSE06 the capture releases over three times its relaxation energy, where one vibration gives far too little, and other routes usually take over. The coupling along the line is very weak, as it is where symmetry forbids it, so other vibrations, or a band just past the edge, may carry the capture.", "direct_multiphonon_cross_section_at_300_K_cm²": {"HSE06": "under 1e-24", "DD-r²SCAN": "under 1e-24", "HISS": "under 1e-24", "r²SCAN": 1.9e-22}, "in_HSE06": {"coupling_eV_per_u½Å": 0.0003, "coupling_taken_at": "Zn_i(+1)", "Sommerfeld_factor_at_300_K": 1.0}}, "agreement_between_methods": {"the_level_lies": {"in the gap's lower half": "HSE06, DD-r²SCAN and r²SCAN", "in the gap's upper half": "HISS"}, "the_lower_barrier_on_the_curves_is": {"neither, within 0.05 eV or both too high": "HSE06 and HISS", "the hole's": "DD-r²SCAN and r²SCAN"}, "the_electron's_capture_is": {"inverted": "HSE06, DD-r²SCAN, HISS and r²SCAN"}, "the_hole's_capture_is": {"inverted": "HSE06, DD-r²SCAN, HISS and r²SCAN"}, "range_of_λ_among_the_hybrids_as_percent_of_its_mean": 16}, "atoms_in_HSE06": {"orbital_that_takes_the_carrier": "By Löwdin's projections at x = 0.5 and one k-point, which can make like atoms differ, it has 25% on Zn1 (mostly s), and 11% on the half of the atoms that is furthest from the defect.", "bonds_and_near_distances_that_change_most_Å_from_+1_to_0": ["Si4–Zn1 2.498 → 2.481", "Si3–Zn1 2.498 → 2.481", "Si2–Zn1 2.498 → 2.482", "Si1–Zn1 2.497 → 2.482", "Ge1–Si2 2.465 → 2.459", "Si2–Ge4 2.465 → 2.460"], "columns": "atom | place at x = 0, in Å from the defect's middle | move to x = 1, in Å | moments at x = 0 and 1, in μB", "nearest_atoms": ["Zn1 | 0.00 0.00 0.00 | 0.00 0.00 0.00 | 0.19 0.00", "Si1 | 1.44 -1.44 1.44 | -0.01 0.01 -0.01 | 0.03 0.00", "Si2 | -1.44 -1.44 -1.44 | 0.01 0.01 0.01 | 0.03 0.00", "Si3 | 1.44 1.44 -1.44 | -0.01 -0.01 0.01 | 0.03 0.00", "Si4 | -1.44 1.44 1.44 | 0.01 -0.01 -0.01 | 0.03 0.00", "Ge1 | 0.00 -2.83 0.00 | 0.00 0.00 0.00 | 0.02 0.00", "Ge2 | 2.83 0.00 0.00 | 0.00 0.00 0.00 | 0.02 0.00", "Ge3 | 0.00 0.00 2.83 | 0.00 0.00 0.00 | 0.02 0.00", "Ge4 | 0.00 0.00 -2.83 | 0.00 0.00 0.00 | 0.02 0.00", "Ge5 | -2.83 0.00 0.00 | 0.00 0.00 0.00 | 0.02 0.00", "Ge6 | 0.00 2.83 0.00 | 0.00 0.00 0.00 | 0.02 0.00"]}, "curves_in_HSE06": {"columns": "x | Q in u½Å | the cell's energy in eV above its own minimum, of Zn_i(+1) | of Zn_i(0). Brackets mark a point that the curve leaves out, as one charge's electrons are changing their state there or before it, and a dash one that wasn't obtained.", "points": ["-13.04 | -5.77 | 2.595 | 2.839", "-9.51 | -4.21 | 1.396 | 1.610", "-6.18 | -2.73 | 0.596 | 0.761", "-2.96 | -1.31 | 0.138 | 0.234", "0.00 | 0.00 | 0.000 | 0.015", "0.50 | 0.22 | 0.004 | 0.004", "1.00 | 0.44 | 0.016 | 0.000", "4.03 | 1.79 | 0.263 | 0.142", "7.23 | 3.20 | 0.853 | 0.605", "10.42 | 4.61 | 1.795 | 1.406", "13.73 | 6.08 | 3.156 | 2.607"]}, "host_crystal": {"primitive_cell_Å": ["2.7734 -2.7734 0.0000", "-2.7734 0.0000 -2.7734", "2.7734 2.7734 0.0000"], "supercell_matrix": [[3, 6, 3], [3, 0, 3], [3, 0, -3]], "nearest_image_Å": 16.6, "means_over_directions_in_HSE06": {"optical_permittivity": 12.37, "static_permittivity": 12.4}, "masses_of_one_band_and_valley_in_HSE06": {"electron": {"density_of_states": 0.33, "harmonic_mean": 0.26}, "hole": {"density_of_states": 0.46, "harmonic_mean": 0.16}}}, "run_times": ["HSE06 relaxation and search for lower electronic states in our DFT code, 3 runs (217 atoms): 30 to 37 s each on one H200.", "HSE06 in our DFT code: both charges' relaxations, the points of both curves, and the searches for lower electronic states (217 atoms): 325 s on one H200.", "HSE06 relaxation of the perfect supercell, and band edges in the primitive cell, in our DFT code (216 atoms): 20 s on one H200.", "HSE06 electron–phonon couplings with the band edges in our DFT code (217 atoms): 255 s on one H200.", "DD-r²SCAN in our DFT code: both charges' relaxations, the points of both curves, and the searches for lower electronic states (217 atoms): 404 s on one H200.", "DD-r²SCAN relaxation of the perfect supercell, and band edges in the primitive cell, in our DFT code (216 atoms): 28 s on one H200.", "HISS in our DFT code: both charges' relaxations, the points of both curves, and the searches for lower electronic states (217 atoms): 271 s on one H200.", "HISS relaxation of the perfect supercell, and band edges in the primitive cell, in our DFT code (216 atoms): 24 s on one H200.", "r²SCAN in our DFT code: both charges' relaxations, the points of both curves, and the searches for lower electronic states (217 atoms): 2,517 s on 32 vCPUs (AMD EPYC).", "r²SCAN relaxation of the perfect supercell, and band edges in the primitive cell, in our DFT code (216 atoms): 45 s on 32 vCPUs (AMD EPYC)."]}